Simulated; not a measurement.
{"formula": "In2O3", "crystal": "In2O3", "space_group": "Ia-3", "property": "how much a point defect lowers the lattice thermal conductivity", "of": {"defect": "Ni between the atoms", "charge": 4, "unpaired_electrons": 0, "masses_amu": {"Ni": 58.7}, "1e20_per_cm3_as_percent_of_the_atoms": 0.13}, "series": ["Defects between the atoms in In2O3, at a charge of +4, as scatterers of heat", "Ni between the atoms in In2O3, at each charge, as a scatterer of heat", "Ni between the atoms in different crystals, at a charge of +4, as a scatterer of heat"], "method": {"programs": "VASP 6.6.1 for the forces, phono3py 4.13 for three-phonon scattering and the Boltzmann equation, FourPhonon 1.3 for four-phonon scattering, and our own scripts for the sum over the three lowest branches, isotope scattering (by Tamura's formula), relaxations, force constants and T-matrix", "steps": ["The defect's spin and starting structure were taken from a separate search of ours in VASP, among several structures. By that search's energies in r²SCAN, set against HSE06's band edges, this is its stable charge for Fermi levels from 0 to 0.18 eV above the valence-band top, in a gap of 2.61 eV.", "It was relaxed in r²SCAN in supercells of 80 and 160 sites, and from r²SCAN's structure in HSE06 and in PBEsol in 80, each at that method's own lattice constants, in a uniform background charge. Its distances and stretching constants are given for the large supercell in r²SCAN, and for the small one in the other two.", "In each of those, force constants were calculated for the guest and its first neighbours, and for any far-moved or spin-bearing atoms and their neighbours, by moves of ±0.02 Å, with symmetry used for equivalent atoms. HSE06 and PBEsol take the change from the small supercell to the large one from r²SCAN. Further out, to about 9 Å, the change in the force constants comes from the defect's strain and the pure crystal's third-order constants.", "Each phonon's rate of scattering is the T-matrix's, which holds to all orders for one defect in an endless crystal (after Mingo and others, 2010). It's averaged over the defect's orientations, multiplied by the concentration, and added to the phonon's other rates. A rate that is given for a frequency is a weighted mean over the phonons within about 12% of it, each scaled to it as the fourth power (or within about 20% and as the square, for the pure crystal's). So near a sharp resonance it can be far from the rate at that very frequency. Mass and bonds interfere, so their separate parts don't add up to the whole. A resonance here is a frequency at which one scattering channel's phase shift rises through an odd multiple of π/2, where that channel scatters as strongly as it can. It may be sharp or very broad, and is counted only if the shift goes on by at least 0.1π before it falls back. The shifts are found with the crystal's spectrum smoothed over about 0.2% of its highest frequency, so a resonance that needs a sharper feature of that spectrum, such as a flat band's edge, isn't counted. In 200 tests on coarser grids of frequencies and wavevectors, 96% gave the same result within 3%. In the others the lowest resonance moved by up to 60%, or was found on only one grid.", "The pure crystal was relaxed in each method, at 0 K and with no thermal expansion. HSE06's was relaxed in r²SCAN with the hybrid's change in the forces and stress added, as found in a supercell of 80 atoms.", "Its harmonic force constants come from moving each atom by ±0.02 Å, in r²SCAN in a supercell of 160 atoms. HSE06's and PBEsol's are those, plus the method's own difference from r²SCAN in 80 atoms. Each supercell has one k-point, away from Γ, and a cutoff of 420 eV. The dipoles' long-range part has VASP's Born charges in PBEsol, and the electronic permittivity in r²SCAN from our DFT code. It's multiplied by 1.06 in HSE06 and 0.88 in PBEsol, as fitted to their distant force constants.", "Its third- and fourth-order constants were fitted to the forces in small, randomly shaken supercells, in r²SCAN and in PBEsol. HSE06 has no fit of its own. It takes r²SCAN's, with the third order multiplied by 1.03, the ratio of the two methods' cubic forces in one shaken supercell.", "The conductivity is the lattice's alone, with three-phonon, four-phonon and natural isotope scattering, and is a mean over directions unless one is named. Relaxation times were summed over a mesh of 343 wavevectors, except in the three lowest branches, which our own script summed over 6,000 distinct ones that crowd towards Γ. There the three- and four-phonon rates are interpolated, with the three-phonon ones near Γ calculated on meshes two and four times as fine. For longer waves than were calculated, both are taken to fall as the square of the frequency. What the full solution of the Boltzmann equation adds to the relaxation times' result was taken from a mesh of 125 wavevectors, and the tunnelling between branches was added."], "known_error": "This method missed our pass mark against measurements at 300 K. For 11 impurities that give few free carriers, r²SCAN's added thermal resistivity is typically off by a factor of 1.6, either way, where the mark was 1.5. The worst three are off by 2.5 to 3, and the conductivity itself typically by 22%. Of 21 pairs of their samples that differ clearly, 15 are in the right order. A twelfth impurity gave no result. No oxide or interstitial is in that check. It's much worse for dopants that give free carriers. For five in Si, 3C-SiC and GaN, the measured added resistivity is typically four times r²SCAN's, and can be far more, probably because the carriers' own scattering is left out. So these values aren't those of a crystal with that many free carriers. The change in the force constants is cut off beyond the nearest atoms, in every method alike. Against r²SCAN's own forces for a frozen sound wave, on ten dopants, that put the bonds' part of the scattering off by about 10% in the middle of the acoustic band, and by a typical factor of 1.5 (2.7 at worst) at the lowest frequencies tested, either way. Against published calculations of 12 defects, r²SCAN's added resistivity is within 40% for nine. For three shallow dopants it's about two to four times smaller than theirs, which we haven't explained."}, "results": {"r²SCAN": {"mean_conductivity_at_300_K_without_free_carriers_W_per_m_K": {"pure": 12.9, "1e17 per cm³": 12.9, "1e18 per cm³": 12.7, "1e19 per cm³": 11.5, "1e20 per cm³": 7.33, "1e21 per cm³": 3.18}, "defects_per_cm3_that_lower_it_by": {"a tenth": 9.1e+18, "half": 1.5e+20}, "with_1e20_defects_per_cm3": {"fall_at_300_K_percent": 43, "added_thermal_resistivity_at_300_K_m_K_per_kW": 59, "conductivity_at_300_K_with_part_of_the_scattering_W_per_m_K": {"the change of the bonds alone, as if the guest had no mass": 7.44}, "other_conductivities_W_per_m_K": {"at 200 K": {"pure": 22.4, "with_defects": 9.94}, "at 400 K": {"pure": 9.29, "with_defects": 6.01}, "at 600 K": {"pure": 6.12, "with_defects": 4.54}, "with boundaries that limit free paths to 20 nm, at 300 K": {"pure": 3.85, "with_defects": 2.74}, "with boundaries that limit free paths to 100 nm, at 300 K": {"pure": 6.41, "with_defects": 3.79}, "with boundaries that limit free paths to 1000 nm, at 300 K": {"pure": 10.1, "with_defects": 5.45}}, "below_which_half_of_the_heat_is_carried_by_relaxation_times_at_300_K": {"frequency_THz": {"pure": 1.6}, "free_path_nm": {"pure": 140}}, "mean_scattering_rates_of_phonons_at_300_K_per_ns": {"0.5 THz": {"by_the_defects": 0.56, "by_their_bonds_alone": 0.56, "in_the_pure_crystal": 4.0}, "1 THz": {"by_the_defects": 8.9, "by_their_bonds_alone": 8.8, "in_the_pure_crystal": 14}, "1.5 THz": {"by_the_defects": 47, "by_their_bonds_alone": 46, "in_the_pure_crystal": 30}, "2 THz": {"by_the_defects": 220, "by_their_bonds_alone": 180, "in_the_pure_crystal": 52}, "3 THz": {"by_the_defects": 190, "by_their_bonds_alone": 180, "in_the_pure_crystal": 110}, "4 THz": {"by_the_defects": 200, "by_their_bonds_alone": 200, "in_the_pure_crystal": 190}}}, "lowest_resonance": {"frequency_THz": 2.1}, "the_guest's_neighbours": [{"to": "6 O", "distance_Å": 1.92, "stretching_constant_eV_per_Å2": 7.1}], "principal_stiffnesses_against_moving_that_atom_alone_eV_per_Å2": {"Ni": [30.1, 32.9, 32.9]}}, "HSE06": {"mean_conductivity_at_300_K_without_free_carriers_W_per_m_K": {"pure": 12.3, "1e17 per cm³": 12.3, "1e18 per cm³": 12.1, "1e19 per cm³": 11.1, "1e20 per cm³": 7.29, "1e21 per cm³": 3.23}, "defects_per_cm3_that_lower_it_by": {"a tenth": 1e+19, "half": 1.7e+20}, "with_1e20_defects_per_cm3": {"fall_at_300_K_percent": 41, "added_thermal_resistivity_at_300_K_m_K_per_kW": 56, "conductivity_at_300_K_with_part_of_the_scattering_W_per_m_K": {"the change of the bonds alone, as if the guest had no mass": 7.39}, "other_conductivities_W_per_m_K": {"at 200 K": {"pure": 21.1, "with_defects": 9.91}, "at 400 K": {"pure": 8.93, "with_defects": 5.97}, "at 600 K": {"pure": 5.99, "with_defects": 4.55}, "with boundaries that limit free paths to 20 nm, at 300 K": {"pure": 3.85, "with_defects": 2.78}, "with boundaries that limit free paths to 100 nm, at 300 K": {"pure": 6.29, "with_defects": 3.84}, "with boundaries that limit free paths to 1000 nm, at 300 K": {"pure": 9.77, "with_defects": 5.48}}, "below_which_half_of_the_heat_is_carried_by_relaxation_times_at_300_K": {"frequency_THz": {"pure": 1.6}, "free_path_nm": {"pure": 130}}, "mean_scattering_rates_of_phonons_at_300_K_per_ns": {"0.5 THz": {"by_the_defects": 0.51, "by_their_bonds_alone": 0.5, "in_the_pure_crystal": 4.2}, "1 THz": {"by_the_defects": 8.0, "by_their_bonds_alone": 8.0, "in_the_pure_crystal": 14}, "1.5 THz": {"by_the_defects": 43, "by_their_bonds_alone": 42, "in_the_pure_crystal": 32}, "2 THz": {"by_the_defects": 180, "by_their_bonds_alone": 160, "in_the_pure_crystal": 55}, "3 THz": {"by_the_defects": 190, "by_their_bonds_alone": 190, "in_the_pure_crystal": 120}, "4 THz": {"by_the_defects": 200, "by_their_bonds_alone": 200, "in_the_pure_crystal": 210}}}, "lowest_resonance": {"frequency_THz": 2.2}, "the_guest's_neighbours": [{"to": "6 O", "distance_Å": 1.89, "stretching_constant_eV_per_Å2": 8.0}], "principal_stiffnesses_against_moving_that_atom_alone_eV_per_Å2": {"Ni": [34.2, 36.8, 36.8]}}, "PBEsol": {"mean_conductivity_at_300_K_without_free_carriers_W_per_m_K": {"pure": 12.2, "1e17 per cm³": 12.2, "1e18 per cm³": 12.0, "1e19 per cm³": 10.8, "1e20 per cm³": 6.82, "1e21 per cm³": 2.97}, "defects_per_cm3_that_lower_it_by": {"a tenth": 8.6e+18, "half": 1.4e+20}, "with_1e20_defects_per_cm3": {"fall_at_300_K_percent": 44, "added_thermal_resistivity_at_300_K_m_K_per_kW": 65, "conductivity_at_300_K_with_part_of_the_scattering_W_per_m_K": {"the change of the bonds alone, as if the guest had no mass": 6.92}, "other_conductivities_W_per_m_K": {"at 200 K": {"pure": 21.1, "with_defects": 9.18}, "at 400 K": {"pure": 8.81, "with_defects": 5.61}, "at 600 K": {"pure": 5.85, "with_defects": 4.27}, "with boundaries that limit free paths to 20 nm, at 300 K": {"pure": 3.67, "with_defects": 2.6}, "with boundaries that limit free paths to 100 nm, at 300 K": {"pure": 6.1, "with_defects": 3.56}, "with boundaries that limit free paths to 1000 nm, at 300 K": {"pure": 9.62, "with_defects": 5.07}}, "below_which_half_of_the_heat_is_carried_by_relaxation_times_at_300_K": {"frequency_THz": {"pure": 1.5}, "free_path_nm": {"pure": 130}}, "mean_scattering_rates_of_phonons_at_300_K_per_ns": {"0.5 THz": {"by_the_defects": 0.69, "by_their_bonds_alone": 0.68, "in_the_pure_crystal": 4.2}, "1 THz": {"by_the_defects": 11, "by_their_bonds_alone": 11, "in_the_pure_crystal": 14}, "1.5 THz": {"by_the_defects": 60, "by_their_bonds_alone": 58, "in_the_pure_crystal": 31}, "2 THz": {"by_the_defects": 260, "by_their_bonds_alone": 240, "in_the_pure_crystal": 56}, "3 THz": {"by_the_defects": 180, "by_their_bonds_alone": 170, "in_the_pure_crystal": 120}, "4 THz": {"by_the_defects": 190, "by_their_bonds_alone": 190, "in_the_pure_crystal": 190}}}, "lowest_resonance": {"frequency_THz": 2.0}, "the_guest's_neighbours": [{"to": "6 O", "distance_Å": 1.92, "stretching_constant_eV_per_Å2": 7.0}], "principal_stiffnesses_against_moving_that_atom_alone_eV_per_Å2": {"Ni": [28.4, 31.4, 31.4]}}}, "agreement": "At 300 K, 1e20 of these defects per cm³ lower the mean conductivity by 43% in r²SCAN, 41% in HSE06 and 44% in PBEsol. So the methods agree closely on the added resistivity, whose largest value is 1.16 times the smallest. The lowest resonance is at 2.1 THz in r²SCAN, 2.2 THz in HSE06 and 2.0 THz in PBEsol.", "structure": {"host": {"cell_in_Å": {"r²SCAN": {"a": 10.176}, "HSE06": {"a": 10.151}, "PBEsol": {"a": 10.17}}, "sites_in_r²SCAN": [["In", "8a", 0.0, 0.0, 0.0], ["In", "24d", 0.2838, 0.0, 0.25], ["O", "48e", 0.0954, 0.1402, 0.6321]], "starting_structure": "a measured one from the Crystallography Open Database"}, "the_guest's_place_in_r²SCAN_as_fractions_of_the_cell": [0.25, 0.25, 0.75], "nearby_atoms_in_r²SCAN_in_Å_from_the_guest_with_x_along_a_and_y_in_the_plane_of_a_and_b": [["Ni", 0.0, 0.0, 0.0], ["O", -1.33, -0.83, -1.12], ["O", 1.11, -1.33, -0.83], ["O", -0.83, -1.12, 1.33], ["O", 1.33, 0.83, 1.12], ["O", -1.11, 1.33, 0.83], ["O", 0.83, 1.12, -1.33], ["In", -0.02, 0.28, 2.77], ["In", 0.28, 2.77, 0.02], ["In", 2.77, 0.02, -0.28], ["In", -0.28, -2.77, -0.02], ["In", 0.02, -0.28, -2.77], ["In", -2.77, -0.02, 0.28]]}, "notes": {"on all the methods": ["These values are for this defect alone, spread at random, with no clusters or precipitates. The higher concentrations may be far more than the crystal can dissolve.", "A charged defect comes with free carriers or with other defects that balance its charge, and their own scattering is left out, as is any heat that carriers conduct. For a shallow dopant, the free carriers can scatter more than the dopant does.", "The charge's pull on the ions is included only within the supercell. In 16 tests in r²SCAN, carrying it on to 11 Å by Coulomb's law typically raised the added resistivity by about 10% (from −4 to +21%), so it's probably a little low here, unless other charges screen that pull. The rates at the lowest frequencies typically rose by half, and at most nearly threefold, while some others fell. In 56 more tests it moved the lowest resonance by over 10% in about a tenth, and at most by a factor of two.", "Spin–orbit coupling is left out.", "In r²SCAN, the added resistivity at 1e20 per cm³ changes by 3.7% without the finest mesh of wavevectors, by relaxation times.", "The pure crystal's own force constants and scattering rates were calculated once beforehand, in 3,267 core-hours, which the runs below leave out.", "VASP prints its BRMIX warning once in a charged cell's first, rough run, since that starts from neutral atoms' density. That one is harmless."]}, "run_times": ["r²SCAN relaxation in VASP, 2 runs (81 atoms): 1,242 to 1,582 s each on 16 vCPUs (AMD EPYC).", "r²SCAN force constants in VASP, 2 runs (81 atoms): 2,376 to 5,782 s each on 16 vCPUs (AMD EPYC).", "the change in the force constants, and the supercell's stability, 4 runs: 2 to 3 s each on 4 vCPUs (AMD EPYC).", "r²SCAN relaxation in VASP (161 atoms): 7,001 s on 32 vCPUs (Intel Xeon).", "r²SCAN force constants in VASP, 4 runs (161 atoms): 3,283 to 7,018 s each on 32 vCPUs (AMD EPYC, Intel Xeon).", "the T-matrix, and the Boltzmann equation in phono3py, 3 runs: 239 to 461 s each on 16 vCPUs (AMD EPYC).", "the scattering's phase shifts, for any resonances, 3 runs: 95 to 106 s each on 16 vCPUs (AMD EPYC, Intel Xeon).", "HSE06 relaxation in VASP (81 atoms): 1,401 s on 32 vCPUs (AMD EPYC).", "HSE06 force constants in VASP, 4 runs (81 atoms): 1,900 to 2,491 s each on 32 vCPUs (AMD EPYC, Intel Xeon).", "PBEsol relaxation in VASP (81 atoms): 317 s on 16 vCPUs (Intel Xeon).", "PBEsol force constants in VASP (81 atoms): 2,064 s on 16 vCPUs (AMD EPYC)."]}